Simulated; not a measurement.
{"material": "amorphous Si₅₈Ca₄₂ oxynitride with 37% N", "family": "silicate glasses and oxynitrides", "design": {"base": "Si", "second": "Ca", "second_percent": 42, "third": null, "third_percent": 0, "fourth": null, "fourth_percent": 0, "nitrogen": 37}, "nominal_atomic_percent": {"Ca": 18.0, "N": 21.14, "O": 36.0, "Si": 24.86}, "method": "One cell of this glass, which learned potentials quenched from the melt and DFT then relaxed. One cell's values scatter about the glass's. Springs kept the hot anions from pairing. So fast a quench leaves more disorder than a real glass has, and the composition may really crystallise or unmix. VASP then calculated the cells in r²SCAN+rVV10 at one k-point, without spin. A cell counts as relaxed if no force is over 0.15 eV/Å. A learned potential proposes how the ions follow a strain or a field, and directions in which it slides are pinned. That can leave one cell's modulus a fifth too high. The moduli are Voigt's averages, an upper bound. Neighbours are counted within 1.32 times the cation's usual distance to its three nearest anions, and their means are over the cations. The mean bond length averages each kind of bond's median. The formation energy is from the elements' crystals and molecules, whose runs had their own cutoff and k-meshes, with no correction. The electrons' responses are plain r²SCAN's. The spectrum is of independent electrons on a finer mesh, with the empty bands raised by HSE06's shift. Tauc's line is fitted where α is 30,000 to 200,000 per cm, and no gap is given where it ends well below the cells' lowest transitions. The index is at 633 nm, from ε∞ in a finite field, with that spectrum's dispersion.", "check_against_measurements": {"summary": "Against measurements on dense films and bulk glasses of oxides and oxynitrides, this method's mean error, and its root-mean-square error in a change, were: density 1% low and 5% (45 cases); Young's modulus 18% low and 21% (29 cases); index 1% high and 3% (34 cases); dielectric constant κ 3% low and 37% (76 cases); Tauc gap 13% low and 23% (31 cases, and 1 with no value). Over amorphous materials of all sorts, they were 1% high and 2% for 50 bond lengths, and 1% high and 13% for 53 coordination numbers. No formation energy or thermal conductivity was compared.", "properties": {"density": {"bar": "met", "least_change_taken_as_resolved": "12%"}, "Young's modulus": {"bar": "missed, with an error in a change of 21% (23% among films), against a bar of 11% and 64% for predicting no change", "least_change_taken_as_resolved": "26%"}, "refractive index": {"bar": "missed, with an error in a change of 4.1% among films, against a bar of 3.5% and 19% for predicting no change", "least_change_taken_as_resolved": "7%"}, "dielectric constant κ": {"bar": "missed, with an error in a change of 37% (45% among films), against a bar of 15% and 90% for predicting no change", "least_change_taken_as_resolved": "45%"}, "Tauc gap": {"bar": "missed, with an error in a change of 23%, against a bar of 9% and 39% for predicting no change", "least_change_taken_as_resolved": "26%"}, "mean bond length": {"bar": "missed, with an error in a change of 2.7% among films, against a bar of 2% and 22% for predicting no change", "least_change_taken_as_resolved": "4%"}, "mean coordination number": {"bar": "missed, with an error in a change of 13% (15% among films), against a bar of 10% and 69% for predicting no change", "least_change_taken_as_resolved": "17%"}}}, "atoms_in_the_cell": {"Ca": 19, "N": 22, "O": 38, "Si": 26}, "density_g_per_cm3": 2.888, "youngs_modulus_gpa": 107.03, "mean_coordination": 4.956, "mean_bond_length_angstrom": 2.094, "formation_energy_ev_per_atom": -2.469, "bulk_modulus_gpa": 72.683, "shear_modulus_gpa": 42.656, "failures": [], "structure_from_the_learned_potential": {"cubic_cell_side_angstrom": 11.183, "positions_angstrom": {"Ca": [[0.423, 9.9, 3.512], [11.155, 7.506, 8.165], [11.159, 3.695, 4.207], [1.394, 3.025, 7.879], [8.061, 7.665, 10.595], [7.031, 10.776, 10.078], [3.213, 10.371, 1.587], [6.379, 5.416, 5.41], [8.698, 9.895, 6.42], [0.576, 2.212, 0.369], [0.13, 7.662, 1.067], [3.072, 0.665, 5.767], [6.335, 1.743, 7.662], [9.17, 0.893, 3.644], [3.998, 3.998, 9.288], [4.895, 5.736, 1.458], [4.429, 6.853, 7.913], [8.163, 7.024, 3.369], [6.946, 2.708, 10.951]], "N": [[5.301, 1.066, 5.288], [5.632, 10.624, 2.92], [11.154, 5.299, 8.833], [6.916, 2.29, 3.3], [7.729, 0.312, 1.286], [5.099, 9.645, 5.519], [8.74, 4.213, 7.375], [1.485, 6.342, 10.959], [9.832, 2.205, 5.587], [8.725, 4.368, 4.315], [2.665, 1.743, 1.453], [6.72, 6.033, 7.903], [3.035, 8.883, 10.852], [8.596, 4.705, 9.88], [4.73, 8.272, 1.485], [10.553, 0.632, 10.445], [2.507, 5.387, 4.414], [7.512, 8.635, 1.736], [8.407, 3.77, 1.375], [4.821, 3.766, 4.892], [0.35, 9.207, 9.775], [4.297, 6.649, 10.343]], "O": [[4.715, 6.859, 5.75], [5.912, 7.945, 3.716], [6.68, 5.221, 2.899], [8.696, 8.076, 8.266], [2.222, 0.11, 3.588], [6.263, 3.622, 8.891], [10.435, 2.727, 8.88], [10.841, 4.363, 0.219], [7.087, 2.99, 5.898], [9.904, 0.419, 7.704], [0.648, 10.072, 1.111], [5.128, 0.76, 9.789], [6.044, 8.823, 10.3], [7.889, 7.53, 5.815], [2.951, 5.089, 7.39], [7.577, 10.783, 4.752], [9.59, 10.004, 2.754], [10.525, 10.789, 5.332], [4.211, 10.486, 7.776], [6.85, 10.761, 7.572], [6.068, 8.405, 7.636], [0.842, 7.54, 3.311], [0.269, 1.836, 2.782], [9.318, 6.399, 0.866], [5.301, 1.627, 1.347], [3.196, 8.187, 4.154], [2.366, 2.687, 4.116], [1.053, 1.22, 6.594], [4.655, 3.666, 0.147], [1.474, 6.996, 5.935], [3.829, 3.955, 2.417], [3.545, 1.886, 8.057], [0.748, 4.359, 6.167], [8.12, 1.456, 9.347], [1.803, 3.692, 10.097], [9.367, 9.538, 0.145], [2.348, 7.964, 8.707], [2.435, 11.025, 9.398]], "Si": [[9.847, 4.273, 8.682], [7.732, 3.924, 2.921], [9.226, 4.831, 0.377], [1.968, 5.383, 6.141], [5.968, 10.851, 4.626], [1.872, 1.573, 2.949], [9.718, 1.24, 9.15], [4.716, 8.247, 10.995], [0.798, 4.97, 10.285], [10.69, 0.925, 6.296], [3.842, 0.516, 8.872], [4.032, 2.707, 1.291], [3.447, 3.982, 4.024], [10.883, 10.27, 10.942], [4.718, 8.133, 4.826], [8.512, 9.98, 1.562], [1.997, 9.446, 9.606], [5.926, 2.51, 4.752], [2.003, 7.056, 4.316], [7.456, 7.446, 7.385], [5.987, 8.934, 2.35], [5.588, 9.864, 7.148], [7.44, 4.678, 8.514], [8.713, 3.439, 5.792], [2.698, 7.219, 10.29], [6.455, 0.877, 2.227]]}}, "structure_relaxed_by_dft": {"cubic_cell_side_angstrom": 11.146, "positions_angstrom": {"Ca": [[0.437, 9.855, 3.509], [11.114, 7.5, 8.114], [11.129, 3.666, 4.179], [1.416, 3.008, 7.868], [7.994, 7.598, 10.563], [7.069, 10.718, 10.014], [3.192, 10.33, 1.566], [6.354, 5.411, 5.389], [8.682, 9.845, 6.402], [0.578, 2.2, 0.363], [0.084, 7.654, 1.082], [3.07, 0.662, 5.75], [6.308, 1.731, 7.625], [9.145, 0.865, 3.614], [4.015, 4.003, 9.241], [4.907, 5.722, 1.43], [4.384, 6.843, 7.887], [8.164, 7.019, 3.379], [6.92, 2.683, 10.9]], "N": [[5.307, 1.063, 5.3], [5.606, 10.599, 2.905], [0.005, 5.298, 8.802], [6.911, 2.282, 3.302], [7.729, 0.304, 1.299], [5.057, 9.616, 5.505], [8.728, 4.224, 7.343], [1.459, 6.35, 10.953], [9.795, 2.186, 5.555], [8.724, 4.365, 4.289], [2.673, 1.73, 1.438], [6.668, 6.007, 7.906], [3.02, 8.87, 10.798], [8.58, 4.698, 9.847], [4.696, 8.254, 1.473], [10.484, 0.646, 10.426], [2.465, 5.357, 4.407], [7.469, 8.588, 1.716], [8.389, 3.725, 1.363], [4.802, 3.762, 4.885], [0.334, 9.2, 9.718], [4.277, 6.626, 10.304]], "O": [[4.676, 6.826, 5.733], [5.87, 7.921, 3.706], [6.676, 5.217, 2.881], [8.655, 8.045, 8.259], [2.234, 0.094, 3.581], [6.253, 3.591, 8.855], [10.421, 2.728, 8.838], [10.817, 4.341, 0.219], [7.064, 3.02, 5.886], [9.874, 0.411, 7.679], [0.649, 10.053, 1.096], [5.138, 0.746, 9.787], [6.012, 8.81, 10.254], [7.863, 7.481, 5.803], [2.916, 5.075, 7.379], [7.557, 10.714, 4.734], [9.566, 9.905, 2.752], [10.496, 10.745, 5.309], [4.198, 10.455, 7.774], [6.839, 10.717, 7.544], [6.036, 8.366, 7.603], [0.789, 7.501, 3.302], [0.273, 1.807, 2.763], [9.28, 6.366, 0.872], [5.314, 1.653, 1.338], [3.145, 8.167, 4.146], [2.362, 2.669, 4.103], [1.063, 1.212, 6.582], [4.661, 3.672, 0.136], [1.423, 6.967, 5.924], [3.813, 3.962, 2.4], [3.571, 1.897, 8.037], [0.716, 4.312, 6.158], [8.085, 1.471, 9.289], [1.832, 3.693, 10.08], [9.329, 9.481, 0.135], [2.33, 7.948, 8.66], [2.422, 11.022, 9.385]], "Si": [[9.84, 4.283, 8.641], [7.725, 3.91, 2.908], [9.203, 4.797, 0.377], [1.924, 5.353, 6.131], [5.946, 10.81, 4.612], [1.881, 1.553, 2.932], [9.684, 1.251, 9.11], [4.686, 8.228, 10.947], [0.815, 4.968, 10.262], [10.661, 0.921, 6.273], [3.843, 0.526, 8.867], [4.032, 2.709, 1.278], [3.431, 3.973, 4.009], [10.83, 10.242, 10.892], [4.673, 8.107, 4.813], [8.483, 9.921, 1.558], [1.978, 9.435, 9.568], [5.912, 2.509, 4.742], [1.958, 7.022, 4.302], [7.42, 7.407, 7.376], [5.954, 8.907, 2.341], [5.565, 9.83, 7.127], [7.425, 4.655, 8.484], [8.699, 3.444, 5.767], [2.676, 7.201, 10.253], [6.448, 0.882, 2.225]]}}, "run_times": ["melt and quench on the learned potential PET-MAD-S 1.6 (with VASP's single points, to correct its pressure), 6 runs (96 to 105 atoms): 6,499 to 9,101 s each on 4 vCPUs (AMD EPYC).", "r²SCAN+rVV10 relaxation in VASP, 6 runs (96 to 105 atoms): 372 to 745 s each on 16 vCPUs (AMD EPYC).", "r²SCAN response to a field in VASP, 4 runs (96 to 105 atoms): 751 to 2,858 s each on 16 vCPUs (AMD EPYC, Intel Xeon).", "r²SCAN+rVV10 force constants in VASP, 4 runs (96 to 105 atoms): 460 to 1,428 s each on 16 vCPUs (AMD EPYC, Intel Xeon).", "r²SCAN+rVV10 elastic constants in VASP, 6 runs (96 to 105 atoms): 749 to 1,334 s each on 16 vCPUs (AMD EPYC, Intel Xeon).", "HSE06 levels in VASP, 4 runs (96 to 105 atoms): 130 to 263 s each on 16 vCPUs (AMD EPYC, Intel Xeon).", "r²SCAN optical spectrum in VASP, 4 runs (96 to 105 atoms): 668 to 969 s each on 16 vCPUs (AMD EPYC)."]}